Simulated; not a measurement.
{"formula": "Ti2WO6", "space_group": "C2/m", "property": "lattice thermal conductivity", "of": {"temperature_K": 300}, "method": {"name": "the phonons' Boltzmann equation with three-phonon, four-phonon and isotope scattering but none by spins, and wave-like tunnelling between branches, on forces from r²SCAN+U", "program": "The DFT code, phono3py 4.13 and FourPhonon 1.3, with our own scripts for the force constants", "known_error": "Our test against measurement left out runs that failed such a check."}, "notes": ["The crystal is taken as perfectly ordered, and any mixing of its elements on one kind of site, as in a solid solution, would usually lower the conductivity, and greatly if their masses differ widely.", "The forces are those of the ferromagnetic state that was calculated, at 0 K. Heat that the spins carry is left out, and so is their scattering of phonons. That scattering would lower the lattice's part, above all where the spins are disordered. In our test at 300 K, MnF₂, MnO and MnTe, and NiO and Fe₂O₃ with a U, came out at 0.7 to 1.4 times their measured conductivities, but Cr₂O₃ at 3.4 times.", "Wavevectors q are in the reciprocal axes of the conventional cell. After ≡ comes the shortest equivalent one.", "The values leave out spin–orbit coupling.", "The remaining notes are on the crystal's structure and ground state.", "The gap in r²SCAN+U may be too narrow, but a U on Mo or W can also open a gap in a crystal that is really a metal.", "The magnetic orders were compared without spin–orbit coupling, which is strong on W, and can change which is lowest.", "r²SCAN+U can choose the wrong magnetic order, or give one to a crystal that really has none.", "With a U, an order of the d orbitals can distort a crystal far more than it really does."], "caution": "Some of these results are doubtful; see the notes after them.", "structure": {"cell": {"a": 5.029, "b": 8.639, "c": 4.423, "beta": 90.74}, "sites": [["Ti", "4g", 0, 0.3354, 0], ["W", "2c", 0, 0, 0.5], ["O", "4i", 0.3442, 0, 0.2352], ["O", "8j", 0.166, 0.1675, 0.7626]], "relaxed_in": "r²SCAN+U (U = 1.4 eV on Ti and 3 eV on W)", "starting_structure": "a calculated one from the Alexandria database"}, "values": {"conductivity_W_per_m_K": null}, "ground_state": {"method": "r²SCAN+U", "program": "dft", "energy_above_hull_meV_per_atom": 56, "magnetic_order": "ferromagnetic"}, "notes_on_the_results": {"notes": ["The conductivity isn't settled, since the fitted force constants miss the harmonic forces by 5.3%, where the limit is 5%. That is a failure of the fit, which in a magnet or a metal can come of the electrons changing their state as the atoms move.", "The fitted force constants miss the cubic forces by 32.6%, where the limit is 25%. That is a failure of the fit, which in a magnet or a metal can come of the electrons changing their state as the atoms move. The solution itself came to 6.80 W/(m K), as a mean over directions. That and the figures below may be far off, and count as no values. The force constants were fitted to the forces in 158 randomly displaced supercells, with Born charges found by perturbation theory with PBEsol+U, on the crystal as relaxed in that, with a U of 6.2 eV on W.", "By direction, the solution came to 7.39 W/(m K) along a, 6.80 along b and 6.20 along c.", "The heat capacity is 2.93 MJ/(m³ K). In displacements as large as classical thermal motion's, the cubic forces are 16% of the harmonic ones. The strongest bonds set that figure, which says little of a loosely held atom. Over all the modes, most of which carry little heat, the phonons' widths are on average 4.2% of their frequencies. Four-phonon collisions make 14% of the scattering of those that carry the heat.", "Half of the heat is carried by phonons below 72 cm⁻¹, and nine tenths below 262, in a spectrum that reaches 731. Half is carried by free paths of over 38 nm, in modes that hold 0.55% of the heat capacity. Half is carried by phonons that are faster than 3.8 km/s, and half by those that live longer than 8.0 ps. These medians follow whichever modes still carry the heat, so more scattering can raise them.", "By frequency, in steps of 50 cm⁻¹ from zero, the shares of the heat are 32, 34, 18, 2, 3, 5 and 2%, with 4% above 350. By branch, counted from the lowest at each wavevector, the first 6 carry 35, 23, 16, 11, 1 and 2%, and the other 21 together 13%.", "These are the 8 modes with the largest shares of the heat on this mesh of 1,210 wavevectors, each with its number of equivalent wavevectors, its frequency, speed and lifetime, and their joint share: branch 3 at q = (0, 1/5, 0), ×2, 64 cm⁻¹, 7.9 km/s, 21 ps, 3.2%; branch 1 at q = (0, 1/5, 1/11), ×4, 39 cm⁻¹, 3.7 km/s, 59 ps, 3.1%; branch 3 at q = (0, 0, 1/11), ×2, 46 cm⁻¹, 6.8 km/s, 27 ps, 2.6%; branch 1 at q = (1/11, 0, 0), ×2, 25 cm⁻¹, 4.3 km/s, 73 ps, 2.3%; branch 3 at q = (1/11, 0, 0), ×2, 48 cm⁻¹, 7.7 km/s, 22 ps, 2.3%; branch 1 at q = (0, 0, 1/11), ×2, 28 cm⁻¹, 4.7 km/s, 45 ps, 2.1%; branch 1 at q = (1/11, 0, 1/11), ×2, 28 cm⁻¹, 3.5 km/s, 90 ps, 1.9%; branch 1 at q = (1/11, 1/5, 0), ×4, 42 cm⁻¹, 3.9 km/s, 31 ps, 1.8%. The modes nearest Γ also stand for the longer waves that the mesh misses, so their shares, and those of the lowest frequencies, depend on the mesh.", "It would be 22% higher without four-phonon scattering, the same with one isotope of each element, and the same by relaxation times. Tunnelling between modes gives 9% of it, or 0.58 W/(m K), which is left out of the shares of the heat above. Our own correction for the longest sound waves, which phono3py's mesh samples poorly, gives 14% of the conductivity. In grains of 100 nm, whose walls scatter every phonon, it is 4.59 W/(m K), or 68% as much. Of the heat in those grains, tunnelling aside, half is carried below 100 cm⁻¹ and nine tenths below 291, and the lowest three branches carry 61%. With the bulk crystal's tunnelling, the conductivity within such a grain is 4.98 W/(m K) along a, 4.70 along b and 4.08 along c. Tunnelling isn't calculated again for the mean values without four-phonon scattering, with one isotope of each element and in grains, but is held at 0.58 W/(m K).", "By the fitted force constants, the lowest optical mode at Γ is 81 cm⁻¹, moving the atoms mostly along c, with 99% of its kinetic energy on Ti; and the lowest mode of the waves that double the cell, at q = (1, 0, 1/2) ≡ (0, 1, 1/2), is 76 cm⁻¹, with 61% of its kinetic energy on W and 31% on Ti.", "At 300 K its phonons are strongly damped. Heat then also shifts their frequencies, which is left out, and can change the value by a third or more.", "A separate calculation of its harmonic spectrum, by frozen waves, found no imaginary mode at its own wavevectors.", "The remaining notes are on the crystal's structure and ground state.", "The crystal's structure is within 0.1 Å of space group P-31m.", "The crystal's relaxation began in space group P-31m with 9 atoms in the primitive cell, and didn't keep that symmetry.", "The gap depends on the magnetic order: on the k-points of the final runs in r²SCAN+U, an order with opposed spins at +1.7 meV per W has a gap about 0.5 eV wider than the given order's."]}, "run_times": {"this_property": ["Drawing of randomly displaced supercells: 2 s on 4 vCPUs (AMD EPYC).", "r²SCAN+U single point, 67 runs (spin-polarised): from 25 s (27 atoms, 4×4×4 k-mesh) to 11 min (45 atoms, 112 k-points) on 16 vCPUs, summing to 99 min.", "r²SCAN+U single point, 82 runs (spin-polarised): from 62 s (27 atoms, 60 k-points) to 14 min (27 atoms, 168 k-points) on 4 vCPUs, summing to 5.1 h.", "r²SCAN+U single point, 13 runs (spin-polarised): from 5 s (36 atoms, 48 k-points) to 17 s (45 atoms, 50 k-points) on one H100 GPU, summing to 81 s.", "PBEsol+U single point, 5 runs (9 atoms, spin-polarised): from 5 s (64 k-points, light settings) to 23 s (512 k-points) on 4 vCPUs, summing to 48 s.", "PBEsol+U search for the lowest filling of the orbitals, 2 runs (9 atoms, 36 k-points, spin-polarised, light settings): 3 to 19 s each on 4 vCPUs (AMD EPYC).", "PBEsol+U relaxation (9 atoms, 216 k-points, spin-polarised, 9 steps): 30 s on 4 vCPUs (AMD EPYC 9R45).", "PBEsol+U relaxation (9 atoms, 448 k-points, spin-polarised, 2 steps): 10 s on 16 vCPUs (AMD EPYC).", "PBEsol+U single point with band energies (9 atoms, 448 k-points, bands at 643 k-points, spin-polarised): 4 s on one H100 GPU.", "PBEsol+U single point with band energies, 2 runs (9 atoms, 448 k-points, spin-polarised): 46 s (bands at 24 k-points) and 51 s (bands at 15 k-points) on 4 vCPUs (Intel Xeon).", "PBEsol+U DFPT permittivity and Born charges with their ground state (9 atoms, 448 k-points, 896-point k-mesh for the field's response in a reduced basis, 2,016-point k-mesh for the sum of the electric susceptibility, spin-polarised): 3.2 min on 16 vCPUs (AMD EPYC).", "phono3py and FourPhonon, phonon Boltzmann transport with three-phonon scattering and randomly sampled four-phonon processes, after a fit of force constants to given forces (9 atoms, 1,210 three-phonon q-points): 6.1 min on 16 vCPUs (AMD EPYC).", "Together these used 49 vCPU-hours and 84 s of an H100."]}}